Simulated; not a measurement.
{"formula": "LaMoO4", "space_group": "I4_1/a", "property": "quasiparticle band gap", "method": {"name": "G₀W₀ from r²SCAN, without phonons or spin–orbit coupling, but for the values that name the coupling", "program": "VASP 6.6.1", "known_error": "We have no test on such magnets, and in our tests on 16 magnetic insulators of 3d metals, G₀W₀ from r²SCAN missed the measured gap, mostly an optical one, by 0.35 eV on average and by 1.1 at worst, and was usually too narrow. Our tests of G₀W₀ on magnets broadened the response by 0.4 eV, and not by 0.1 as here, and didn't use VASP's spectral method."}, "notes": ["The d orbitals of Mo are filled as in the ground state, but neither r²SCAN nor G₀W₀ has a U.", "The least direct gap is taken within one spin.", "VASP gives the quasiparticle levels, in the ground state's magnetic order, and our own scripts extrapolate them in k-points and basis and interpolate them between k-points.", "Coordinates of k are in the reciprocal axes of the conventional cell.", "The remaining notes are on the crystal's structure and ground state.", "The gap in r²SCAN+U may be too narrow, but a U on Mo or W can also open a gap in a crystal that is really a metal.", "r²SCAN+U can choose the wrong magnetic order, or give one to a crystal that really has none.", "A U can give moments to a compound with one d electron that really has none, as it does the metal SrVO₃, and VO₂, whose ions really pair."], "caution": "Some of these results are doubtful; see the notes after them.", "values": {"band_gap_eV": 1.17, "gap_type": "indirect, but nearly direct", "valence_top_at": "Γ", "conduction_bottom_at": "zone-boundary point k = (0, 0, 1)", "least_direct_gap_eV": 1.21, "least_direct_gap_at": "Γ", "numerical_error_eV": 0.07, "band_gap_with_spin_orbit_eV": 1.15, "band_gap_in_r²SCAN_eV": 0.44, "distance_between_the_two_spins'_valence_tops_eV": 3.59, "distance_between_the_two_spins'_conduction_bottoms_eV": 0.2, "quasiparticle_weight_at_valence_top": 0.63, "quasiparticle_weight_at_conduction_bottom": 0.63}, "structure": {"origin_choice": 2, "cell": {"a": 5.411, "c": 11.665}, "sites": [["La", "4a", 0, 0.25, 0.125], ["Mo", "4b", 0, 0.25, 0.625], ["O", "16f", 0.1552, 0.0019, 0.2963]], "relaxed_in": "r²SCAN+U (U = 2.7 eV on Mo)", "starting_structure": "a calculated one from the Alexandria database"}, "ground_state": {"method": "r²SCAN+U", "program": "our DFT code", "energy_above_hull_meV_per_atom": 24, "band_gap_eV": 1.19, "magnetic_order": "ferromagnetic", "kind_of_order_is_decided_in_this_method": false}, "notes_on_the_results": {"notes": ["Both edges belong to the majority spin.", "Other k-points, in another valley or along a flat band, lie so near an edge in energy that whether the gap is direct is too close to tell.", "The valence top of the majority spin lies 3.59 eV above the other spin's, and the conduction bottom of the majority spin lies 0.20 eV below the other spin's. The two bottoms lie 0.45 eV apart in r²SCAN+U and 0.26 eV apart in r²SCAN.", "By their charge within the atoms' spheres, the states at the top are 48% Mo d and 28% O p, and those at the bottom 57% Mo d and 17% O p. Those at the other spin's bottom are 59% Mo d. In these runs r²SCAN's own gap is 0.44 eV. The electrons' permittivity ε∞, in the RPA on r²SCAN's orbitals, is 5.9 on the finest mesh, and 6.4 on the one before. The quasiparticles' weights Z are 0.63 at the top and 0.63 at the bottom.", "Convergence: meshes of 8 and 16 k-points, with the screening and the empty bands cut off at 100 eV, put the two edge states 1.12 eV apart. Extrapolating the mesh changes that by −0.01 eV, and extrapolating the basis by +0.06 eV. These steps are numerical, and only their sum is G₀W₀'s gap. The basis's effect was found on a coarse mesh, with cutoffs of up to 340 eV, and carried to these states by a fit on their orbitals. The gap's numerical error is about ±0.07 eV, mostly from the basis. The error of the conduction bottoms' distance is about ±0.08 eV.", "With spin–orbit coupling and the spins along c, the gap is 1.15 eV and the two spins' conduction bottoms lie 0.21 eV apart. The shifts are those of like states in self-consistent r²SCAN+U, at the edges' k-points and others near them in energy. That run has a U of 4 eV, starts from the collinear filling of the d orbitals, and tries no other.", "The main G₀W₀ runs broaden the response by 0.1 eV, on 512 frequencies, and find the self-energy by VASP's spectral method, with their GW step on an unpatched build. Those for the basis's effect, of which only the differences are used, broaden it by 0.4 eV, on 128, without that method. The numerical error has no term for either broadening, which can leave the gap too wide where the starting gap is narrow.", "The numerical error leaves out that of the integral over frequency in the basis's runs, which is least accurate for empty d levels.", "The remaining notes are on the crystal's structure and ground state.", "Another structure of this formula, one from Alexandria in space group C2/c, lies 14 meV per atom below the crystal.", "The magnetic order is undecided, since the lowest states are too close to rank with confidence.", "The gap depends on the order: in r²SCAN+U and on the same k-points, another state, with opposed spins and no net moment, has a gap that is 0.09 eV wider."]}, "run_times": {"this_property": ["Our DFT code, r²SCAN+U single point with band energies (12 atoms, 256 k-points, bands at 1 k-point, spin-polarised): 12 s on 16 vCPUs (Intel Xeon)."]}}